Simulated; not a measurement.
{"formula": "Li2Mn2(SO4)3", "space_group": "C2/c", "property": "electric field gradients and quadrupole couplings", "method": {"name": "r²SCAN+U (U = 1.7 eV on Mn)", "program": "dft", "known_error": "In our tests on 74 crystals, none a known magnet or with a U, 83 quadrupole couplings lay typically 10% from the measured ones, but small ones can be far off, and in four salts with nearly degenerate d orbitals Fe's Mössbauer splittings were mostly 1.6 to 3 times too large."}, "notes": ["The gradients are for atoms at rest. Vzz is the tensor's principal value of largest size. A coupling is the size of eQVzz/h, for the isotope's tabulated quadrupole moment Q (Stone, IAEA, INDC(NDS)-0833, 2021). A site's number counts its element's sites in the structure's order.", "The gradients are those of the magnetic state, whose order, uneven filling of the orbitals or slight distortion can give a site a gradient or an asymmetry that the structure's symmetry forbids. Where it makes a site's atoms differ, the largest is given. An NQR line leaves out the hyperfine field of that order, which would split it.", "The remaining notes are on the crystal's structure and ground state.", "In our tests on oxides of divalent Mn or Ni, the gap in r²SCAN with a U was mostly too narrow, by up to 1.8 eV.", "r²SCAN+U can choose the wrong magnetic order, or give one to a crystal that really has none."], "caution": "Some of these results are doubtful; see the notes after them.", "values": {"sites": {"Li": {"Vzz_1e21_V_per_m2": -0.064, "asymmetry": 1.0, "isotope": "7Li", "quadrupole_coupling_size_MHz": 0.062, "highest_NQR_line_MHz": 0.036}, "Mn": {"Vzz_1e21_V_per_m2": -1.61, "asymmetry": 0.79, "Vzz_axis": "at 32° to its shortest bond (to O)", "isotope": "55Mn", "quadrupole_coupling_size_MHz": 12.9, "highest_NQR_line_MHz": 3.52}, "S1": {"Vzz_1e21_V_per_m2": -1.26, "asymmetry": 0.52, "isotope": "33S", "quadrupole_coupling_size_MHz": 2.12, "highest_NQR_line_MHz": 1.11}, "S2": {"Vzz_1e21_V_per_m2": 1.65, "asymmetry": 0.36, "isotope": "33S", "quadrupole_coupling_size_MHz": 2.77, "highest_NQR_line_MHz": 1.41}, "O1": {"Vzz_1e21_V_per_m2": 14.2, "asymmetry": 0.12, "isotope": "17O", "quadrupole_coupling_size_MHz": 8.77, "highest_NQR_line_MHz": 2.62}, "O2": {"Vzz_1e21_V_per_m2": 14.4, "asymmetry": 0.05, "isotope": "17O", "quadrupole_coupling_size_MHz": 8.92, "highest_NQR_line_MHz": 2.68}, "O3": {"Vzz_1e21_V_per_m2": 14.3, "asymmetry": 0.25, "isotope": "17O", "quadrupole_coupling_size_MHz": 8.86, "highest_NQR_line_MHz": 2.62}, "O4": {"Vzz_1e21_V_per_m2": 13.8, "asymmetry": 0.22, "isotope": "17O", "quadrupole_coupling_size_MHz": 8.53, "highest_NQR_line_MHz": 2.53}, "O5": {"Vzz_1e21_V_per_m2": 13.5, "asymmetry": 0.15, "isotope": "17O", "quadrupole_coupling_size_MHz": 8.36, "highest_NQR_line_MHz": 2.5}, "O6": {"Vzz_1e21_V_per_m2": 13.7, "asymmetry": 0.26, "isotope": "17O", "quadrupole_coupling_size_MHz": 8.46, "highest_NQR_line_MHz": 2.51}}}, "structure": {"cell": {"a": 13.268, "b": 8.803, "c": 8.8, "beta": 116.5}, "sites": [["Li", "8f", 0.2262, 0.1028, 0.0473], ["Mn", "8f", 0.1176, 0.2512, 0.5143], ["S", "4e", 0, 0.9352, 0.25], ["S", "8f", 0.1495, 0.3964, 0.1815], ["O", "8f", 0.0285, 0.3789, 0.1192], ["O", "8f", 0.0607, 0.1599, 0.6819], ["O", "8f", 0.0849, 0.0313, 0.387], ["O", "8f", 0.1832, 0.4415, 0.6964], ["O", "8f", 0.1901, 0.3158, 0.0732], ["O", "8f", 0.2066, 0.3349, 0.3603]], "relaxed_in": "r²SCAN+U (U = 1.7 eV on Mn)", "starting_structure": "a calculated one from the Materials Project"}, "ground_state": {"method": "r²SCAN+U", "program": "dft", "energy_above_hull_meV_per_atom": 13, "magnetic_order": "antiferromagnetic"}, "notes_on_the_results": {"notes": ["By Löwdin's projections, Mn's d orbitals hold 5.18 electrons, and dxy + dx²−y² − (dxz + dyz)/2 − dz² is −0.01, with z along the axis of Vzz. These counts move charge from anions to cations, so they compare only between sites with like neighbours, and to about 0.03 electron. A positive imbalance makes Vzz more positive, but uneven p orbitals, which aren't counted, often outweigh it.", "Where the asymmetry is near 1, Vzz's sign and axis say little.", "The remaining notes are on the crystal's structure and ground state.", "In rougher runs, whose k-points may differ, another magnetic order lies only 1.3 meV per Mn above the one that is given, and has a gap in r²SCAN+U that is about 0.4 eV narrower."]}, "run_times": {"this_property": ["r²SCAN+U single point with electric field gradients (38 atoms, 96 k-points, spin-polarised): 98 s on 16 vCPUs (Intel Xeon).", "r²SCAN+U single point (38 atoms, 96 k-points, spin-polarised): 3.6 min on 16 vCPUs (Intel Xeon).", "Together these used 84 vCPU-minutes."]}}